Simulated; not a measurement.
{"formula": "InSnMoO6", "space_group": "P4_2nm", "property": "Bader charges", "method": {"name": "r²SCAN+U (U = 2.7 eV on Mo), with Bader's analysis of the density", "program": "our DFT code", "known_error": "In our tests on over 100 crystals, our DFT code's and VASP's mean charges of an element differed by 0.01 e in the median, and by about 0.3 e at most, in perchlorates, where our DFT code's match a calculation with all the electrons."}, "notes": ["A Bader charge is not an oxidation state: in a salt it's usually smaller, and in an alloy it also counts how the atoms share the space.", "Our own script averages the atoms' charges, and gives any maximum of the density on a bond between two like atoms of a non-metal or metalloid to those atoms.", "The values leave out spin–orbit coupling.", "The remaining notes are on the crystal's structure and ground state.", "The gap in r²SCAN+U may be too narrow, but a U on Mo or W can also open a gap in a crystal that is really a metal.", "r²SCAN+U can choose the wrong magnetic order, or give one to a crystal that really has none.", "A U can give moments to a compound with one d electron that really has none, as it does the metal SrVO₃, and VO₂, whose ions really pair."], "values": {"mean_charges_e": {"In": 2.03, "Sn": 2.6, "Mo": 2.73, "O": -1.23}, "mean_basin_volumes_Å3": {"In": 11.4, "Sn": 10.1, "Mo": 9.5, "O": 12.9}}, "structure": {"cell": {"a": 4.729, "c": 9.691}, "sites": [["In", "2a", 0, 0, 0], ["Sn", "2a", 0, 0, 0.3337], ["Mo", "2a", 0, 0, 0.666], ["O", "4c", 0.1852, 0.1852, 0.5061], ["O", "4c", 0.1961, 0.1961, 0.8237], ["O", "4c", 0.2116, 0.2116, 0.1742]], "relaxed_in": "r²SCAN+U (U = 2.7 eV on Mo)", "starting_structure": "a calculated one from the Alexandria database"}, "ground_state": {"method": "r²SCAN+U", "program": "our DFT code", "energy_above_hull_meV_per_atom": 18, "magnetic_order": "antiferromagnetic"}, "run_times": {"this_property": ["Our DFT code, r²SCAN+U single point with Bader charges (18 atoms, 192 k-points, spin-polarised): 42 s on 16 vCPUs (AMD EPYC)."]}}